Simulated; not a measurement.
{"formula": "C15H15N5O4", "space_group": "P-1", "property": "Bader charges", "method": {"name": "r²SCAN+rVV10, with Bader's analysis of the density", "program": "our DFT code", "known_error": "In our tests on over 100 crystals, our DFT code's and VASP's mean charges of an element differed by 0.01 e in the median, and by about 0.3 e at most, in perchlorates, where our DFT code's match a calculation with all the electrons."}, "notes": ["Sites are numbered by element in the order of the structure's list, and are given only where an element's atoms differ by 0.05 e or more.", "A Bader charge is not an oxidation state: in a salt it's usually smaller, and in an alloy it also counts how the atoms share the space.", "Our own script averages the atoms' charges, and gives any maximum of the density on a bond between two like atoms of a non-metal or metalloid to those atoms."], "caution": "The crystal's structure or ground state is in some doubt; see the notes after the results.", "values": {"mean_charges_e": {"C": 0.27, "H": 0.1, "O": -0.83, "N": -0.44}, "charges_of_unlike_sites_e": {"C1": 0.42, "C2": -0.02, "C3": 0.56, "C4": -0.03, "C5": -0.02, "C6": -0.04, "C7": 0.44, "C8": 0.45, "C9": 0.57, "C10": 1.42, "C11": -0.02, "C12": 0.4, "C13": -0.03, "C14": -0.02, "C15": -0.04, "H1": 0.05, "H2": 0.08, "H3": 0.05, "H4": 0.05, "H5": 0.07, "H6": 0.1, "H7": 0.04, "H8": 0.06, "H9": 0.53, "H10": 0.09, "H11": 0.06, "H12": 0.05, "H13": 0.08, "H14": 0.1, "H15": 0.07, "O1": -1.16, "O2": -1.15, "O3": -0.51, "O4": -0.51, "N1": -0.59, "N2": -0.56, "N3": -0.75, "N4": 0.36, "N5": -0.64}, "mean_basin_volumes_Å3": {"C": 9.6, "H": 5.7, "O": 15.1, "N": 11.6}}, "structure": {"cell": {"a": 6.948, "b": 10.84, "c": 11.213, "alpha": 118.82, "beta": 88.94, "gamma": 107.31}, "sites": [["C", "2i", 0.0598, 0.2782, 0.504], ["C", "2i", 0.2241, 0.7178, 0.1218], ["C", "2i", 0.2241, 0.85, 0.129], ["C", "2i", 0.2297, 0.5981, 0.997], ["C", "2i", 0.2342, 0.6079, 0.8772], ["C", "2i", 0.2366, 0.7385, 0.883], ["C", "2i", 0.2323, 0.8614, 0.0082], ["C", "2i", 0.2094, 0.9595, 0.3674], ["C", "2i", 0.23, 0.414, 0.3967], ["C", "2i", 0.2541, 0.1377, 0.9287], ["C", "2i", 0.2849, 0.5498, 0.5194], ["C", "2i", 0.2871, 0.4112, 0.2743], ["C", "2i", 0.3882, 0.6816, 0.5203], ["C", "2i", 0.3885, 0.5438, 0.2758], ["C", "2i", 0.4368, 0.6787, 0.3981], ["H", "2i", 0.0159, 0.6395, 0.4412], ["H", "2i", 0.0493, 0.8328, 0.5338], ["H", "2i", 0.0729, 0.8698, 0.3553], ["H", "2i", 0.19, 0.2982, 0.5719], ["H", "2i", 0.2172, 0.707, 0.2128], ["H", "2i", 0.2275, 0.4951, 0.9916], ["H", "2i", 0.2363, 0.5121, 0.7808], ["H", "2i", 0.2033, 0.0655, 0.4491], ["H", "2i", 0.2169, 0.1758, 0.1598], ["H", "2i", 0.2383, 0.7506, 0.7925], ["H", "2i", 0.2469, 0.5521, 0.6141], ["H", "2i", 0.3461, 0.9407, 0.3914], ["H", "2i", 0.4285, 0.7869, 0.6166], ["H", "2i", 0.4335, 0.5393, 0.1813], ["H", "2i", 0.5172, 0.7804, 0.397], ["O", "2i", 0.1236, 0.2811, 0.3834], ["O", "2i", 0.2158, 0.9703, 0.2454], ["O", "2i", 0.247, 0.2548, 0.8035], ["O", "2i", 0.2972, 0.0414, 0.6996], ["N", "2i", 0.2288, 0.9948, 0.0218], ["N", "2i", 0.2521, 0.0052, 0.9128], ["N", "2i", 0.2449, 0.2728, 0.1556], ["N", "2i", 0.2672, 0.1452, 0.8024], ["N", "2i", 0.2614, 0.2653, 0.0369]], "relaxed_in": "r²SCAN+rVV10", "starting_structure": "a measured one from the Crystallography Open Database"}, "ground_state": {"method": "r²SCAN+rVV10", "program": "our DFT code", "energy_above_hull_meV_per_atom": 390, "magnetic_order": "none"}, "notes_on_the_results": {"notes": ["The remaining notes are on the crystal's structure and ground state.", "Its volume ends 5% smaller than in the measured structure from which it began. The calculation leaves out thermal and zero-point expansion.", "In our tests on crystals of molecules, so narrow a gap in r²SCAN+rVV10 was typically 25 to 40% narrower than HSE06's, which may itself be too narrow."]}, "run_times": {"this_property": ["Our DFT code, r²SCAN+rVV10 single point with Bader charges (78 atoms, 72 k-points): 93 s on 16 vCPUs (Intel Xeon)."]}}